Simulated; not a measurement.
{"formula": "Sc3Ag2In4", "space_group": "C2/m", "property": "magnetic ground state among collinear orders", "method": {"name": "r²SCAN", "program": "dft", "known_error": "On metals with no moment on V to Ni or in an f shell in our tests, it told rightly whether a magnet has a net moment or is an antiferromagnet in 4 of 7, gave moments to 7 of 18 that have no magnetic order, and made weak magnets' moments several times too large. Its competing phases and elements may have used any of our builds. Put on one zero, their energies agreed within 0.13 meV per atom in nine of ten, but about one magnetic run in fifty ended in another state."}, "notes": ["The moments are spins alone, and a site's is that within a sphere whose radius is about 0.4 of its atom's shortest bond.", "A label such as Sc1 counts that element's sites, in the structure's order.", "The polarisation is averaged over about 0.1 eV."], "caution": "Some of these results are doubtful; see the notes after them.", "structure": {"cell": {"a": 10.519, "b": 4.781, "c": 8.879, "beta": 120.16}, "sites": [["Sc", "2a", 0, 0, 0], ["Sc", "4i", 0.3351, 0, 0.3364], ["Ag", "4i", 0.3898, 0, 0.7189], ["In", "4i", 0.0568, 0, 0.3845], ["In", "4i", 0.2775, 0, 0.9348]], "relaxed_in": "r²SCAN", "starting_structure": "a calculated one from the Alexandria database"}, "values": {"magnetic_order": "ferromagnetic", "kind_of_order_is_decided_in_this_method": false, "net_moment_μB_per_formula_unit": 1.37, "magnetisation_T": 0.083, "site_moments_μB": {"Sc1": 0.28, "Sc2": 0.3}, "spin_polarisation_at_fermi_level_percent": 16, "list_of_orders": [{"order": "parallel spins", "energy_meV_per_magnetic_atom": 0}, {"order": "spins opposed in none of the Sc2–Sc2 pairs at 3.22 Å and half at 4.75 Å", "energy_meV_per_magnetic_atom": 5.5}, {"order": "spins opposed in none of the Sc2–Sc2 pairs at 3.22 Å and all at 4.75 Å", "energy_meV_per_magnetic_atom": 9.0}, {"order": "another order (0.3 μB on only 1/3 of the Sc)", "energy_meV_per_magnetic_atom": 12.3}, {"order": "spins opposed in all of the Sc2–Sc2 pairs at 3.22 Å and none at 4.75 Å (0.3 μB on only 1/3 of the Sc)", "energy_meV_per_magnetic_atom": 12.6}]}, "ground_state": {"method": "r²SCAN", "program": "dft", "energy_above_hull_meV_per_atom": 30}, "notes_on_the_results": {"notes": ["By their coarse meshes of k-points, the list's energies can be several meV off.", "The magnetic order is undecided, since the lowest states are too close to rank with confidence. One of them has opposed spins and no net moment, and the values are for another. DFT often gives a metal weak moments that the real one lacks, so this one's may not be real.", "This is the lowest state found from 14 collinear starts. The list's distances and energies, per Sc, are from rougher runs with fewer k-points, on the structure relaxed from parallel spins. With the two compared states relaxed and with the full k-points, the best other state lies 0.4 meV per Sc higher. The list leaves out further states, from +12.9 up."]}}